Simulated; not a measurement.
{"material": "RhSi on AlN(0001)", "family": "contacts to nitride semiconductors", "design": {"semiconductor": "AlN", "face": "(0001)", "contact": "RhSi"}, "name": "RhSi on AlN(0001)", "semiconductor": "AlN", "semiconductor_face": "(0001)", "contact": "RhSi", "contact_structure": "FeSi type", "contact_space_group": "P2_13", "spin": "none, so any magnetic order is left out", "terminating_element": null, "segregated_element": null, "method": "Periodic cells of alternating semiconductor and contact, each with two interfaces and its own orientation of the contact, which takes the strain. The learned potential PET-MAD chose each cell's endings and arrangement. Our DFT code then relaxed all but the semiconductor's middle in r²SCAN (PAW, 480 eV). A barrier joins r²SCAN's Fermi level to the bulk's HSE06 band edges through the electrostatic potential in that middle, with spin–orbit coupling in the valence edge. It is the named face's, and the interface energy is the mean of that face's and the opposite one's. The interface energy is against the bulk semiconductor and the strained contact, whose strain energy is the learned potential's, at the chemical potentials given, which are in the middle of any range that is left free, and against the pure element for any added atoms. That with no reservoir has each cell at the potentials that favour it least, of those that the two crystals allow. A relaxation has settled once its forces are under 0.12 eV/Å and the next step promises under 0.03 eV, or once they are under 0.35 eV/Å and two steps have gained under 0.03 eV.", "check_against_measurements": {"summary": "This method failed its comparison with measurements on such contacts. Against published electron barriers of 13 contacts on GaN and AlN, it was 1.16 eV off (root mean square), though studies of n-type and p-type layers differ by more than that among themselves. Within one study, the difference between two contacts was 1.00 eV off, which is worse than the 0.42 eV of predicting none. AlGaN₂, BN, most compounds and interface energies are unchecked. That comparison came before the search was made to favour stoichiometric faces, and a rerun of most of its cases was still worse than predicting none. The calculated gaps of GaN and AlN are 3.15 and 5.61 eV, against a measured 3.43 (Liu et al., MRS Proceedings) and 6.02 (Physical Review B 82, 075208, 2010). So these values are this method's, and aren't known to be a real contact's.", "properties": {}}, "notes": ["with one cell, the barrier is that of the arrangement found, and another search could give a different one", "on this polar face the barrier is rough, as the potential's slope in the semiconductor's middle is followed in a straight line to the face", "every interface is clean and at 0 K; the search lets the outer 3 to 4 Å of each crystal mix, which for a reactive metal can take up most or all of the contact, as that may be only 11 Å thick", "the search is short and can miss the lowest arrangement, and the barriers have no image lowering or band bending", "the k-mesh is shifted to leave out the zone's centre, so states at a band's very edge aren't sampled; a negative barrier means that the Fermi level lies in the band, and its size is rough", "VASP supplied the band edges' small steps from the k-mesh to the true extrema, and the spin–orbit shift", "in choosing the cells, any more or less N than a stoichiometric face has was priced at whichever end of the semiconductor's range of chemical potentials favours it least", "the search could add or remove outer atoms, so the element that meets the contact needn't be the one that usually ends this face"], "electron_barrier_eV": 2.68, "hole_barrier_eV": 2.93, "hse06_band_gap_eV": 5.61, "interface_energy_J_per_m2": 2.16, "interface_energy_with_no_reservoir_J_per_m2": 2.54, "values_are": "means over the cells", "cells_without_a_result": 0, "barrier_standard_error_eV": 0.27, "barrier_standard_error_is": "from the 0.27 eV by which such a contact's cells usually scatter", "chemical_potentials_against_the_elements_eV": {"Al": -1.63, "N": -1.63, "Rh": -0.81, "Si": -0.81}, "cells": [{"contact_face": "(111)", "contact_strains_percent": [-6.2, -6.2], "area_angstrom2": 33.4, "formula": "Al36N36Rh17Si19", "electron_barrier_eV": 2.68, "hole_barrier_eV": 2.93, "interface_energy_J_per_m2": 2.16, "rough_electron_barrier_at_the_opposite_face_eV": 0.91, "k_mesh": [6, 6, 1], "largest_force_eV_per_angstrom": 0.114, "relaxation_settled": true, "thickest_mixed_layer_angstrom": 0.0, "contact_atoms": 36, "contact_atoms_over_3.6_angstrom_from_the_semiconductors": 27, "structure_from_the_learned_potential": {"lattice_angstrom": [[6.212, 0.0, 0.0], [-3.106, 5.38, 0.0], [-1.635, 2.458, 36.866]], "species": ["Si", "Si", "Si", "Rh", "Rh", "Rh", "Rh", "Si", "Si", "Si", "Si", "N", "N", "N", "N", "Al", "Al", "Al", "Al", "N", "N", "N", "N", "Al", "Al", "Al", "Al", "N", "N", "N", "N", "Al", "Al", "Al", "Al", "N", "N", "N", "N", "Al", "Al", "Al", "Al", "N", "N", "N", "N", "Al", "Al", "Al", "Al", "N", "N", "N", "N", "Al", "Al", "Al", "Al", "N", "N", "N", "N", "Al", "Al", "Al", "Al", "N", "N", "N", "N", "Al", "Al", "Al", "Al", "N", "N", "N", "N", "Al", "Al", "Al", "Al", "Rh", "Si", "Si", "Si", "Rh", "Rh", "Rh", "Si", "Rh", "Si", "Si", "Si", "Rh", "Rh", "Rh", "Si", "Rh", "Si", "Si", "Si", "Rh", "Rh", "Rh", "Si", "Rh"], "cartesian_positions_angstrom": [[2.199, 0.742, -15.453], [2.591, 3.378, -15.428], [4.654, 1.69, -15.414], [-1.318, 3.907, -14.637], [1.567, 4.482, -13.491], [3.078, 1.849, -13.476], [-0.002, 1.674, -13.439], [-0.232, 5.231, -12.116], [-1.479, 2.924, -12.111], [-2.866, 5.198, -12.101], [1.476, 2.72, -12.054], [-1.541, 2.698, -10.291], [3.097, 0.001, -10.294], [3.116, 5.355, -10.293], [1.538, 2.7, -10.287], [3.113, 1.795, -9.69], [-0.01, 1.773, -9.671], [1.547, 4.499, -9.665], [-1.546, 4.479, -9.625], [3.105, 1.795, -7.819], [0.0, 1.787, -7.806], [1.551, 4.485, -7.803], [-1.552, 4.482, -7.773], [1.552, 2.689, -7.169], [4.658, 2.684, -7.161], [3.107, 0.005, -7.16], [3.103, 5.378, -7.156], [-0.001, -0.001, -5.284], [-1.553, 2.687, -5.288], [3.106, 0.002, -5.287], [1.552, 2.689, -5.293], [1.552, 4.482, -4.664], [3.105, 1.794, -4.663], [-1.553, 4.482, -4.665], [-0.0, 1.792, -4.664], [1.553, 4.483, -2.781], [3.106, 1.793, -2.781], [-1.553, 4.483, -2.781], [0.0, 1.793, -2.781], [0.0, 0.0, -2.193], [-1.553, 2.69, -2.193], [3.106, 0.0, -2.193], [1.553, 2.69, -2.193], [0.0, 0.0, -0.294], [-1.553, 2.69, -0.294], [3.106, 0.0, -0.294], [1.553, 2.69, -0.294], [1.553, 4.483, 0.294], [3.106, 1.793, 0.294], [-1.553, 4.483, 0.294], [0.0, 1.793, 0.294], [1.553, 4.483, 2.193], [3.106, 1.793, 2.193], [-1.553, 4.483, 2.193], [0.0, 1.793, 2.193], [0.0, 0.0, 2.781], [-1.553, 2.69, 2.781], [3.106, 0.0, 2.781], [1.553, 2.69, 2.781], [-0.001, 0.001, 4.694], [-1.553, 2.69, 4.697], [3.105, -0.001, 4.694], [1.554, 2.69, 4.694], [1.553, 4.483, 5.258], [3.106, 1.791, 5.256], [-1.554, 4.485, 5.256], [0.002, 1.794, 5.256], [3.109, 1.789, 7.183], [-1.558, 4.485, 7.183], [0.005, 1.798, 7.183], [1.553, 4.484, 7.18], [-1.552, 2.691, 7.705], [6.206, 0.004, 7.73], [0.001, 5.374, 7.731], [1.56, 2.695, 7.731], [4.66, 2.689, 9.64], [-0.007, 0.024, 9.669], [-0.018, 5.364, 9.67], [1.578, 2.685, 9.67], [0.024, 1.809, 10.194], [-1.579, 4.494, 10.195], [3.109, 1.769, 10.199], [1.55, 4.484, 10.302], [-1.55, 2.695, 11.957], [4.103, 0.487, 12.753], [3.035, 4.281, 12.754], [0.641, 3.308, 12.76], [2.5, 2.168, 13.718], [-0.012, 1.08, 13.714], [-0.922, 4.829, 13.728], [4.662, 2.692, 14.564], [1.556, 4.485, 14.942], [-2.494, 5.075, 15.649], [0.993, 2.32, 15.644], [3.07, 0.677, 15.652], [3.11, 2.879, 16.61], [5.278, 1.265, 16.593], [-0.61, 3.941, 16.631], [1.56, 4.495, 17.513], [1.558, 0.894, 17.749], [3.704, 1.486, 18.553], [-2.125, 4.116, 18.591], [-0.042, 2.458, 18.562], [-0.032, 4.666, 19.524], [2.144, 3.032, 19.473], [5.583, 0.348, 19.455], [1.63, 0.937, 20.466], [-1.615, 2.652, 20.722]]}, "structure_relaxed_in_r2scan": {"lattice_angstrom": [[6.212, 0.0, 0.0], [-3.106, 5.38, 0.0], [-1.666, 2.362, 37.042]], "species": ["Si", "Si", "Si", "Rh", "Rh", "Rh", "Rh", "Si", "Si", "Si", "Si", "N", "N", "N", "N", "Al", "Al", "Al", "Al", "N", "N", "N", "N", "Al", "Al", "Al", "Al", "N", "N", "N", "N", "Al", "Al", "Al", "Al", "N", "N", "N", "N", "Al", "Al", "Al", "Al", "N", "N", "N", "N", "Al", "Al", "Al", "Al", "N", "N", "N", "N", "Al", "Al", "Al", "Al", "N", "N", "N", "N", "Al", "Al", "Al", "Al", "N", "N", "N", "N", "Al", "Al", "Al", "Al", "N", "N", "N", "N", "Al", "Al", "Al", "Al", "Rh", "Si", "Si", "Si", "Rh", "Rh", "Rh", "Si", "Rh", "Si", "Si", "Si", "Rh", "Rh", "Rh", "Si", "Rh", "Si", "Si", "Si", "Rh", "Rh", "Rh", "Si", "Rh"], "cartesian_positions_angstrom": [[2.278, 0.787, -15.436], [2.603, 3.47, -15.387], [4.699, 1.794, -15.388], [-1.297, 3.983, -14.546], [1.594, 4.473, -13.37], [3.125, 1.856, -13.43], [-0.042, 1.673, -13.369], [-0.233, 5.259, -12.125], [-1.484, 2.928, -12.096], [-2.905, 5.245, -12.029], [1.486, 2.677, -12.032], [-1.532, 2.714, -10.246], [3.094, 0.006, -10.249], [3.111, 5.362, -10.208], [1.545, 2.687, -10.234], [3.123, 1.798, -9.693], [-0.008, 1.783, -9.661], [1.539, 4.493, -9.674], [-1.542, 4.49, -9.62], [3.111, 1.798, -7.785], [-0.001, 1.792, -7.768], [1.547, 4.484, -7.774], [-1.549, 4.485, -7.741], [1.555, 2.691, -7.175], [4.66, 2.688, -7.162], [3.11, 0.008, -7.164], [3.101, 5.379, -7.166], [-0.002, 0.0, -5.274], [-1.553, 2.689, -5.272], [3.108, 0.004, -5.271], [1.554, 2.69, -5.279], [1.553, 4.483, -4.675], [3.106, 1.795, -4.673], [-1.553, 4.484, -4.676], [0.001, 1.793, -4.675], [1.553, 4.483, -2.781], [3.106, 1.793, -2.781], [-1.553, 4.483, -2.781], [0.0, 1.793, -2.781], [0.0, 0.0, -2.193], [-1.553, 2.69, -2.193], [3.106, 0.0, -2.193], [1.553, 2.69, -2.193], [0.0, 0.0, -0.294], [-1.553, 2.69, -0.294], [3.106, 0.0, -0.294], [1.553, 2.69, -0.294], [1.553, 4.483, 0.294], [3.106, 1.793, 0.294], [-1.553, 4.483, 0.294], [0.0, 1.793, 0.294], [1.553, 4.483, 2.193], [3.106, 1.793, 2.193], [-1.553, 4.483, 2.193], [0.0, 1.793, 2.193], [0.0, 0.0, 2.781], [-1.553, 2.69, 2.781], [3.106, 0.0, 2.781], [1.553, 2.69, 2.781], [-0.006, -0.002, 4.67], [-1.553, 2.69, 4.685], [3.11, -0.004, 4.67], [1.554, 2.696, 4.67], [1.553, 4.483, 5.292], [3.096, 1.786, 5.269], [-1.555, 4.496, 5.268], [0.012, 1.788, 5.268], [3.091, 1.779, 7.155], [-1.559, 4.503, 7.155], [0.02, 1.788, 7.154], [1.553, 4.483, 7.203], [-1.553, 2.69, 7.663], [6.213, 0.01, 7.802], [-0.009, 5.376, 7.802], [1.56, 2.684, 7.802], [4.659, 2.689, 9.492], [-0.002, 0.026, 9.728], [-0.022, 5.366, 9.728], [1.576, 2.679, 9.728], [-0.05, 1.85, 10.281], [-1.578, 4.41, 10.281], [3.18, 1.809, 10.281], [1.552, 4.483, 10.368], [-1.556, 2.691, 12.283], [4.101, 0.49, 12.844], [3.024, 4.267, 12.84], [0.625, 3.316, 12.841], [2.445, 2.18, 13.852], [-0.011, 1.028, 13.85], [-0.893, 4.856, 13.865], [4.653, 2.691, 14.813], [1.556, 4.48, 15.096], [-2.482, 5.075, 15.808], [0.992, 2.295, 15.802], [3.054, 0.686, 15.809], [3.108, 2.908, 16.831], [5.246, 1.235, 16.804], [-0.578, 3.918, 16.828], [1.559, 4.487, 17.738], [1.554, 0.89, 17.88], [3.695, 1.462, 18.767], [-2.107, 4.132, 18.781], [-0.025, 2.445, 18.757], [-0.019, 4.642, 19.745], [2.184, 3.026, 19.696], [5.599, 0.356, 19.701], [1.614, 0.916, 20.676], [-1.588, 2.646, 20.974]]}}], "notes_on_the_results": {"notes": ["the search could add or remove atoms at the chemical potentials given, as if from a reservoir, and the interface energy includes what that gained; had the two crystals been their only source, with pure elements left over, the same cells would give 2.54 J/m², or less if those elements reacted in turn"]}, "run_times": ["structure search with the learned potential PET-MAD (108 atoms): 820 s on 16 vCPUs (AMD EPYC).", "r²SCAN relaxation in our DFT code (108 atoms): 273 s on 16 vCPUs (AMD EPYC).", "r²SCAN single point in our DFT code (108 atoms): 241 s on 16 vCPUs (AMD EPYC)."]}